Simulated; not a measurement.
{"formula": "Ru2CrSb", "space_group": "Fm-3m", "property": "magnetocrystalline anisotropy and orbital moments", "method": {"name": "r²SCAN with spin–orbit coupling, in the projected form, by second variation, summed by tetrahedra", "program": "dft", "known_error": "On 20 ferromagnetic metals in our tests, given their measured structures and orders, it had the measured easy direction for 16 and the anisotropy constant within a factor of two for 10, but another order can reverse its sign. r²SCAN has no unique form for spins that can tilt. On 60 random magnets with small cells, in the DFT code but with smearing, older PAW data and coarser k-meshes, the spin–orbit part in its multicollinear form, which we trust less, differed from the projected form's by a median of 21%, and had the other sign for 6. In the projected form, second variation came within 10% of self-consistent runs for 56 of the 58 of those that had both."}, "notes": ["In the calculated order, spins are opposed in half of the Cr–Cr pairs at 4.39 Å and in all at 6.21 Å. The real crystal's pattern can be another.", "The anisotropy is for 0 K, and includes the dipolar energy. We haven't tested the orbital moments against measurements.", "The remaining notes are on the crystal's structure and ground state.", "r²SCAN puts the magnetic metals Cr, Fe and Co too low in energy beside many of their compounds, so one that has been made can seem unstable, most of all where that element is among its competing phases.", "r²SCAN can give a metal moments that are too large, or that the real one lacks, and can choose the wrong order."], "caution": "The crystal's structure or ground state is in some doubt; see the notes after the results.", "values": {"anisotropy_constant_MJ_per_m3": 2.12, "anisotropy_energy_meV_per_magnetic_atom": 0.79, "easy_axis": "[1 1 −1]", "direction_is_clear_of_the_k_point_error": true, "orbital_moments_μB": {"spins along [1 1 −1]": {"Ru": -0.011, "Cr": 0.022}, "spins along [1 −1 0]": {"Ru": -0.001, "Cr": 0.024}}}, "structure": {"cell": {"a": 6.208}, "sites": [["Ru", "8c", 0.25, 0.25, 0.25], ["Cr", "4a", 0, 0, 0], ["Sb", "4b", 0.5, 0.5, 0.5]], "relaxed_in": "r²SCAN", "starting_structure": "a calculated one from the Alexandria database"}, "ground_state": {"method": "r²SCAN", "program": "dft", "energy_above_hull_meV_per_atom": 4, "magnetic_order": "antiferromagnetic"}, "notes_on_the_results": {"notes": ["Spin–orbit coupling is added to the collinear state by second variation. In r²SCAN the spin moments within atomic spheres are Ru ±0.17, Cr ±3.02 μB.", "The easy axis is [1 1 −1]. Spins at right angles to it, along [1 −1 0], cost 0.79 meV per magnetic atom more, so K = 2.12 MJ/m³, to within about 0.04 from the k-points and how they are summed. The order has less symmetry than the crystal, and this is for the domain whose spins are reversed by the shortest step along [110] and kept by that along [011].", "In meV per magnetic atom, the energy along [1 −1 0] less that along [1 1 −1] is made of +0.83 from spin–orbit coupling in second variation with smearing, +0.03 from removing the smearing and −0.07 from the dipolar fields between the atoms (without a sample's shape). Half the change in each element's spin–orbit energy is Ru +0.76, Cr +0.04, Sb +0.00. That splits what two elements cause together equally between them, and would add up to the first part if second order were exact.", "Orbital moments are means over a site's atoms, projected on orthogonalised (Löwdin) atomic orbitals, in second variation, and positive where parallel to the atom's spin.", "The dipolar part is summed over the spin density of the run without spin–orbit coupling. It leaves out each atom's field on itself, taking an atom to be all the points that lie nearest to it.", "In its projected form, r²SCAN sees the spin density only along the direction that is being tested, so a tilt of the spins away from that direction has no exchange field.", "The finest k-mesh has 3,136 points. The directions' energies are summed on it by tetrahedra, which have no smearing but converge more slowly with the k-mesh. The density, the spin and orbital moments and the elements' shares have a Gaussian smearing of 0.1 eV. The PAW data and the cutoff, of 528 eV, are the defaults of the DFT code.", "The remaining notes are on the crystal's structure and ground state.", "In its magnetic order, a distortion strains the crystal by up to 0.2% and shifts atoms by up to 0.03 Å, which is averaged out in the structure that is given."]}, "run_times": {"this_property": ["r²SCAN single point (8 atoms, 392 k-points, spin-polarised): 20 s on 4 vCPUs (Intel Xeon).", "NumPy and SciPy, dipolar sum over the spin density: 4 s on 4 vCPUs (Intel Xeon).", "r²SCAN single point with force-theorem magnetic anisotropy, continued from the converged state, 2 runs (8 atoms, 392 k-points, spin-polarised): 50 s and 3.0 min (3,136-point k-mesh for the non-self-consistent bands) on 4 vCPUs (Intel Xeon).", "Together these used 17 vCPU-minutes."]}}